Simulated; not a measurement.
{"formula": "KNa2O(OH)", "space_group": "I4mm", "property": "Bader charges", "method": {"name": "r²SCAN, with Bader's analysis of the density", "program": "our DFT code", "known_error": "In our tests on over 100 crystals, our DFT code's and VASP's mean charges of an element differed by 0.01 e in the median, and by about 0.3 e at most, in perchlorates, where our DFT code's match a calculation with all the electrons."}, "notes": ["Sites are numbered by element in the order of the structure's list, and are given only where an element's atoms differ by 0.05 e or more.", "A Bader charge is not an oxidation state: in a salt it's usually smaller, and in an alloy it also counts how the atoms share the space.", "Our own script averages the atoms' charges, and gives any maximum of the density on a bond between two like atoms of a non-metal or metalloid to those atoms.", "The remaining notes are on the crystal's structure and ground state.", "The gap in r²SCAN is typically 20 to 30% too narrow, by our tests."], "structure": {"cell": {"a": 3.901, "c": 10.448}, "sites": [["K", "2a", 0, 0, 0], ["Na", "4b", 0, 0.5, 0.2416], ["O", "2a", 0, 0, 0.364], ["O", "2a", 0, 0, 0.6302], ["H", "2a", 0, 0, 0.4601]], "relaxed_in": "r²SCAN", "starting_structure": "a calculated one, made by putting other elements into a structure from the Materials Project or the Crystallography Open Database and relaxing it with the learned potential PET-OMat"}, "values": {"mean_charges_e": {"K": 0.81, "Na": 0.83, "O": -1.52, "H": 0.59}, "charges_of_unlike_sites_e": {"O1": -1.48, "O2": -1.56}, "mean_basin_volumes_Å3": {"K": 20.6, "Na": 8.4, "O": 20.1, "H": 1.7}}, "ground_state": {"method": "r²SCAN", "program": "our DFT code", "energy_above_hull_meV_per_atom": 41, "magnetic_order": "none"}, "run_times": {"this_property": ["Our DFT code, r²SCAN single point with Bader charges (6 atoms, 512 k-points): 16 s on 4 vCPUs (Intel Xeon)."]}}